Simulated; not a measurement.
{"formula": "MnGa2Al6", "space_group": "P-62m", "property": "optical response and colour of a metal", "method": {"name": "r²SCAN", "program": "dft", "known_error": "In our tests on 21 metals, its reflectance near 633 nm missed the measured one by 4 percentage points in the median, but by 19 to 28 in copper, TiN and AuAl₂, and in an earlier test by 38 in VN."}, "notes": ["The spectrum is that of independent particles, without local fields or spin–orbit coupling. The free electrons' damping isn't calculated, but taken as 0.1 eV. The transitions between bands are smeared by 0.1 eV, and their lifetimes, which would smooth peaks and dips, are left out.", "A reflectance is a flat surface's at normal incidence, and the colour is that of its mirror reflection in daylight. They and ε are means over polarisations. The film is free-standing and has that mean ε, and the sunlight is AM1.5G. The sphere is far smaller than the wavelength, and a value for a range is a mean over photon energy.", "These are the figures of the magnetic order that is given, and can change much with that order. The plasma energy and colour can be far off if the moments are false.", "The lowest plasmon is taken as the first energy at which ε₁ rises through zero with an ε₂ under 2, or under 5 if that zero is sharp. The strongest peak of energy loss can lie far higher. Over 8 eV ε₁ often grazes zero, so the plasmon can be many eV wide, and another zero could have counted. Its energy hasn't been tested against measurement.", "The remaining notes are on the crystal's structure and ground state.", "r²SCAN can give a metal moments that are too large, or that the real one lacks, and can choose the wrong order."], "values": {"unscreened_plasma_energy_of_free_electrons_eV": 6.28, "least_unscreened_plasma_energy_over_polarisations_eV": 5.6, "polarisation_of_plasmon_and_onset": "along c", "lowest_plasmon_eV": 16.16, "interband_onset_eV": null, "reflectance_percent": {"450 nm": 79, "550 nm": 75, "633 nm": 74, "650 nm": 74}, "permittivity_at_633_nm": {"ε1": -19, "ε2": 54}, "interband_ε2": {"0.5 eV": 137, "0.75 eV": 72, "1 eV": 50, "1.25 eV": 65, "1.5 eV": 62, "2 eV": 52, "3 eV": 21, "5 eV": 4.1}, "plasmonic_quality_−ε1/ε2_at_633_nm": 0.35, "colour_CIELAB": {"L*": 89, "a*": 0, "b*": -3, "C*": 3}, "sunlight_absorbed_by_an_opaque_piece_percent": 25, "daylight_through_a_10_nm_film_percent": 6, "width_of_hyperbolic_range_eV": 0.0, "absorption_of_a_small_sphere_in_water_um2_per_um3": {"400 to 700 nm": 5.1, "700 to 1350 nm": 2.2}, "mean_interband_ε2_from_800_to_2500_nm": 71}, "structure": {"cell": {"a": 7.362, "c": 2.995}, "sites": [["Mn", "1a", 0, 0, 0], ["Ga", "2d", "1/3", "2/3", 0.5], ["Al", "3f", 0.3619, 0, 0], ["Al", "3g", 0.7169, 0, 0.5]], "relaxed_in": "r²SCAN", "starting_structure": "a calculated one from the Alexandria database"}, "ground_state": {"method": "r²SCAN", "program": "dft", "energy_above_hull_meV_per_atom": 88, "magnetic_order": "ferromagnetic"}, "notes_on_the_results": {"notes": ["The free electrons' plasma energy is 6.28 eV (5.6 across c and 7.5 along c). The plasmon is given for light polarised along c, where the crystal conducts best. With the transitions between bands, the lowest plasmon lies at 16.16 eV, where that polarisation's ε₁ rises through zero and ε₂, with the free electrons' part, is 0.19.", "For light polarised along c, the ε₂ of the transitions between bands is already over 1 at 0.3 eV, the lowest energy that is looked at, so no onset is given. A clear window, in which it stays under 1 just above the plasmon, is looked for only where the plasmon lies under 5 eV.", "At 633 nm, depending on the polarisation, it reflects 73% across c and 76% along c, a contrast of 3 points.", "The absorption of a small sphere of it in water has no strong, clear peak between 0.5 and 5 eV, but rises to 39 μm² per μm³ by 5 eV. The sphere's plasmon needs ε₁ near −3.5 and a small ε₂.", "From 0.95 eV to 1.63 eV, ε₁ is negative for one polarisation and positive for another. But to count as hyperbolic it has to be larger in size than ε₂ in both, and no such range is 0.05 eV wide. Within that stretch it comes nearest at 1.12 eV, where ε is 19 + 61i across c and −33 + 60i along c."]}, "run_times": {"this_property": ["r²SCAN single point with independent-particle optics (9 atoms, 833 k-points, 48 empty bands, spin-polarised): 41 min on 4 vCPUs (AMD EPYC)."]}}